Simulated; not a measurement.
{"formula": "C6H4CdN4S2", "space_group": "P2_1/m", "property": "Seebeck coefficient against doping and temperature", "of": {"carriers": "electrons"}, "method": {"name": "Boltzmann equation at a constant relaxation time, on HSE06's bands with spin–orbit coupling, as our own script fitted them to its levels and r²SCAN's", "program": "The DFT code and BoltzTraP2 26.3.1", "known_error": "In our only tests with gaps over 1 eV in r²SCAN, on three oxides and TiCoSb, whose gaps reach 2.2 eV, it fell short of all 14 measured coefficients, typically by a third. Our checks add no k-points between the lines that a note describes, so a value can occasionally be off by several times what they show, above all where many bands cross near an edge, as in a supercell."}, "notes": ["Each mass is that of one parabolic band with as many electrons and the same conductivity or Seebeck coefficient.", "The values without an axis are for grains of all orientations side by side. In so low a symmetry the axes are the conductivity's principal ones, which are found anew at each doping and temperature.", "While one sign of carrier conducts, the coefficient depends on how the relaxation time changes with energy, and not on its length. The second set of values has scattering in proportion to the density of states, which in doped crystals missed measurements by more, nearly always falling short, and sometimes had the wrong sign.", "The highest power factor is sought among the dopings of 10¹⁷ to 10²¹ per cm³ that give the coefficient the carriers' own sign, and leave the Fermi level within 0.5 eV of the gap.", "Doping only moves the Fermi level in the static crystal's bands, which is crude at 10²¹ per cm³. Phonon drag and polarons are left out, and whether the crystal can be so doped or so heated isn't calculated.", "The remaining notes are on the crystal's structure and ground state.", "The gap in r²SCAN+rVV10 is typically 20 to 30% too narrow, by our tests."], "values": {"net_doping_per_cm3": [1e+18, 1e+19, 1e+20, 1e+21], "seebeck_coefficient_microvolt_per_K": {"300 K": [-707, -509, -311, -118], "600 K": [-754, -555, -357, -155], "900 K": [-770, -572, -373, -169]}, "seebeck_coefficient_with_scattering_by_density_of_states_microvolt_per_K": {"300 K": [-681, -482, -285, -93], "600 K": [-737, -539, -340, -142], "900 K": [-763, -564, -366, -164]}, "seebeck_coefficient_by_axis_microvolt_per_K": {"best conducting": {"300 K": [-699, -501, -303, -108], "600 K": [-745, -547, -348, -146], "900 K": [-763, -564, -365, -161]}, "second": {"300 K": [-725, -527, -330, -137], "600 K": [-772, -573, -375, -172], "900 K": [-786, -588, -389, -185]}, "third": {"300 K": [null, null, null, null], "600 K": [null, null, null, null], "900 K": [null, null, null, null]}}, "conductivity_over_relaxation_time_1e18_per_ohm_m_s": {"300 K": [0.0062, 0.062, 0.61, 5.5], "600 K": [0.0046, 0.046, 0.45, 4.0], "900 K": [0.0035, 0.035, 0.34, 3.1]}, "conductivity_over_relaxation_time_by_axis_1e18_per_ohm_m_s": {"best conducting": {"300 K": [0.012, 0.12, 1.1, 9.7], "600 K": [0.008, 0.08, 0.78, 6.8], "900 K": [0.0058, 0.058, 0.57, 5.0]}, "second": {"300 K": [0.0043, 0.043, 0.43, 4.2], "600 K": [0.0037, 0.037, 0.37, 3.5], "900 K": [0.0031, 0.03, 0.3, 2.8]}, "third": {"300 K": [null, null, null, null], "600 K": [null, null, null, null], "900 K": [null, null, null, null]}}, "fermi_level_above_the_conduction_band_bottom_eV": {"300 K": [-0.16, -0.1, -0.04, 0.04], "600 K": [-0.37, -0.25, -0.12, 0.01], "900 K": [-0.58, -0.41, -0.23, -0.03]}, "conductivity_mass_in_electron_masses": {"300 K": [4.5, 4.5, 4.6, 5.2], "600 K": [6.1, 6.1, 6.2, 7.0], "900 K": [8.1, 8.1, 8.2, 9.1]}, "seebeck_mass_in_electron_masses": {"300 K": [5.2, 5.2, 5.2, 4.4], "600 K": [3.8, 3.8, 3.7, 3.2], "900 K": [2.8, 2.8, 2.8, 2.4]}, "highest_power_factor_over_relaxation_time_1e10_W_per_m_K2_s": {"300 K": 8.9, "600 K": 10, "900 K": 9.1}, "doping_at_that_power_factor_per_cm3": {"300 K": 5e+20, "600 K": 7e+20, "900 K": 7e+20}, "seebeck_coefficient_at_that_power_factor_microvolt_per_K": {"300 K": -177, "600 K": -192, "900 K": -200}, "gap_of_these_bands_eV": 3.61}, "structure": {"cell": {"a": 5.562, "b": 12.391, "c": 6.89, "beta": 104.61}, "sites": [["Cd", "2a", 0, 0, 0], ["C", "2e", 0.1017, 0.25, 0.1157], ["C", "2e", 0.5405, 0.25, 0.3883], ["C", "4f", 0.4214, 0.1548, 0.315], ["C", "4f", 0.4382, 0.0963, 0.8096], ["N", "4f", 0.2019, 0.1548, 0.1788], ["N", "4f", 0.3515, 0.6007, 0.1022], ["H", "2e", 0.718, 0.25, 0.4985], ["H", "2e", 0.9246, 0.25, 0.0045], ["H", "4f", 0.5026, 0.0769, 0.3641], ["S", "4f", 0.1488, 0.0874, 0.6842]], "relaxed_in": "r²SCAN+rVV10", "starting_structure": "a measured one from the Crystallography Open Database"}, "ground_state": {"method": "r²SCAN+rVV10", "program": "dft", "energy_above_hull_meV_per_atom": 255, "magnetic_order": "none"}, "notes_on_the_results": {"notes": ["The bands are r²SCAN's, corrected by a fit to HSE06's own levels at 37 k-points. Near the edges the fit misses a point that is left out of it by about 2 meV, on average.", "The bands have a gap of 3.61 eV, against a gap of 2.77 eV in r²SCAN with spin–orbit coupling.", "The sums count the calculated bands' states within 1.2 eV of the band edges, with BoltzTraP2's limit on the Fermi function's argument (fd._FD_XMAX) set to 60. For the second set, our script finds the mean squared velocity at each energy in bins of 0.005 meV, on up to eight randomly shifted k-meshes.", "BoltzTraP2 interpolated the bands from 720 k-points that symmetry leaves distinct, and misses further points near the edges by about 1 meV. The crystal's lattice planes lie up to 12.4 Å apart, so each k-point near a band edge was put on a line of 16 across the zone, at right angles to those planes. As a check, the sums were repeated with lines of half as many, and with a Fourier series that is smoother from one line to the next, each time with other random shifts. That changes the given tables of Seebeck coefficients and conductivities by 2% or less, with a coefficient's size taken as at least 86 μV/K and at most 500. Any that it changes by over 5%, or doesn't give, is null, as is an axis's coefficient wherever its conductivity is. So is any mass or power factor that rests on one, or itself changes by over 10%, or whose best doping isn't settled.", "The remaining notes are on the crystal's structure and ground state.", "Its volume ends 5% smaller than in the measured structure from which it began. The calculation leaves out thermal and zero-point expansion."]}, "run_times": {"this_property": ["r²SCAN single point (34 atoms, 24 k-points): 18 s on 4 vCPUs (AMD EPYC).", "r²SCAN single point (34 atoms, 80 k-points): 14 s on 16 vCPUs (AMD EPYC).", "r²SCAN single point with band energies, 3 runs (34 atoms, 24 k-points): from 11 s (bands at 32 k-points) to 12 s (bands at 80 k-points) on 16 vCPUs (AMD EPYC), summing to 34 s.", "r²SCAN+SOC single point with band energies, 5 runs (34 atoms, 24 k-points): from 38 s (bands at 32 k-points) to 2.6 min (bands at 80 k-points) on 16 vCPUs, summing to 5.5 min.", "Gaussian-process model of a hybrid's correction to the bands, 3 runs: 2 s each on 4 vCPUs (AMD EPYC), summing to 6 s.", "HSE06+SOC single point with band energies, 3 runs (34 atoms, 12 k-points, light settings): from 2.1 min (bands at 9 k-points) to 3.0 min (bands at 12 k-points) on 32 vCPUs (Intel Xeon), summing to 7.2 min.", "r²SCAN+SOC single point with band energies, 6 runs (34 atoms, 24 k-points): from 75 s (bands at 92 k-points) to 4.7 min (bands at 93 k-points) on 16 vCPUs (Intel Xeon), summing to 12 min.", "BoltzTraP2, band interpolation and Boltzmann transport, 3 runs (34 atoms, 12 bands): from 11 s (400 irreducible k-points) to 20 s (720 irreducible k-points) on 4 vCPUs (Intel Xeon), summing to 48 s.", "Together these used 8.9 vCPU-hours."]}}